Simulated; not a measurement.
{"formula": "Y4C5", "space_group": "Pbam", "property": "Bader charges", "method": {"name": "r²SCAN, with Bader's analysis of the density", "program": "our DFT code", "known_error": "In our tests on over 100 crystals, our DFT code's and VASP's mean charges of an element differed by 0.01 e in the median, and by about 0.3 e at most, in perchlorates, where our DFT code's match a calculation with all the electrons."}, "notes": ["Sites are numbered by element in the order of the structure's list, and are given only where an element's atoms differ by 0.05 e or more.", "A Bader charge is not an oxidation state: in a salt it's usually smaller, and in an alloy it also counts how the atoms share the space.", "Our own script averages the atoms' charges, and gives any maximum of the density on a bond between two like atoms of a non-metal or metalloid to those atoms.", "Electrons between the atoms, as in an electride, count as an atom's unless the density has a maximum there."], "structure": {"cell": {"a": 6.592, "b": 11.964, "c": 3.673}, "sites": [["Y", "4g", 0.1067, 0.1957, 0], ["Y", "4h", 0.2434, 0.9574, 0.5], ["C", "2a", 0, 0, 0], ["C", "4h", 0.0991, 0.656, 0.5], ["C", "4h", 0.1388, 0.7645, 0.5]], "relaxed_in": "r²SCAN", "starting_structure": "a calculated one from the Materials Project"}, "values": {"mean_charges_e": {"Y": 1.75, "C": -1.4}, "charges_of_unlike_sites_e": {"C1": -2.29, "C2": -1.16, "C3": -1.21}, "mean_basin_volumes_Å3": {"Y": 15.4, "C": 16.6}}, "ground_state": {"method": "r²SCAN", "program": "our DFT code", "energy_above_hull_meV_per_atom": 0, "magnetic_order": "none"}, "run_times": {"this_property": ["Our DFT code, r²SCAN single point with Bader charges (18 atoms, 300 k-points): 14 s on 16 vCPUs (Intel Xeon)."]}}